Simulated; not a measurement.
{"series": "The cleavage of L1₂ crystals on (1 0 0)", "what_changes": "the crystal", "about": "These values are gathered from the members' own records, and the series may have further members that aren't given here. A pair of members is compared in the methods that have both. The methods disagree on it if two put it in opposite orders, each by more than any stated margin, and it's otherwise too close to tell if one is within that margin. Signs are counted likewise. A percentage is null where the mean size is within the margin. Agreement between methods doesn't show that they're right.", "quantities": [{"quantity": "the lowest relaxed work of separation, in J/m²", "methods_and_checks": ["The work of separation is the energy to part the crystal at a cut, per unit area, and so is the sum of the two new faces' energies. The rigid one moves the two sides apart with no atom relaxed, and the traction is its slope with the opening. r²SCAN relaxed a member in VASP 6.6.1 (a patched build), and any other functional is a single point on its structures, strained to its own lattice but for HSE06 and r²SCAN+rVV10. The main method missed its check against published measurements, most of them taken from abstracts or at second hand: Griffith's toughness was off by 64% (1.3 MPa√m) at the median of 12 measured planes of metallic crystals, and too low in 9, as plastic flow adds to the real one, and the order was right in 60% of the pairs whose measurements differ by over 30%. The plane of lowest toughness was one that is seen to cleave most readily in 36 of 47 crystals."], "members": [{"member": "Al3Sc", "r2SCAN": 2.89, "PBEsol": 2.98, "RPBE": 2.42, "r2SCAN+rVV10": 3.2}, {"member": "Ni3Si", "note": "From either of two starts, a single point for PBEsol's value kept under half the moments of the state that it repeats, so it may be another magnetic state's. r²SCAN gave the host's atoms at the faces moments of up to 0.49 μB, though the crystal isn't a magnet. It tends to overstate metals' magnetism.", "r2SCAN": 5.33, "PBEsol": 5.61, "RPBE": 4.28, "r2SCAN+rVV10": 6.01}, {"member": "Ni3Ga", "note": "r²SCAN gives the unstrained Ni3Ga moments of up to 0.38 μB, which lower it by 22 meV an atom. It isn't a ferromagnet, so that was taken as the functional's error, and its own atoms were given no moments.", "r2SCAN": 4.4, "PBEsol": 4.56, "RPBE": 3.38, "r2SCAN+rVV10": 5.05}, {"member": "Ni3Ge", "note": "From either of two starts, a single point for PBEsol's value kept under half the moments of the state that it repeats, so it may be another magnetic state's. From either of two starts, a single point for RPBE's value kept under half the moments of the state that it repeats, so it may be another magnetic state's. r²SCAN gave the host's atoms at the faces moments of up to 0.55 μB, though the crystal isn't a magnet. It tends to overstate metals' magnetism.", "r2SCAN": 4.68, "PBEsol": 4.99, "RPBE": 3.71, "r2SCAN+rVV10": 5.34}, {"member": "Cu3Pd", "r2SCAN": 3.47, "PBEsol": 3.72, "RPBE": 2.53, "r2SCAN+rVV10": 4.09}, {"member": "Cu3Pt", "r2SCAN": 3.8, "PBEsol": 4.02, "RPBE": 2.81, "r2SCAN+rVV10": 4.44}, {"member": "Cu3Au", "r2SCAN": 3.06, "PBEsol": 3.29, "RPBE": 2.16, "r2SCAN+rVV10": 3.67}, {"member": "Ir3Ta", "r2SCAN": 7.15, "PBEsol": 7.36, "RPBE": 6.08, "r2SCAN+rVV10": 7.95}, {"member": "Pt3Ti", "r2SCAN": 4.66, "PBEsol": 4.98, "RPBE": 3.8, "r2SCAN+rVV10": 5.38}], "agreement": {"margin": 0.03, "all methods": {"on_each_member's_sign": {"agree": 9, "disagree": 0}, "on_each_pair's_order": {"agree": 34, "disagree": 1, "too_close_to_tell": 1}}, "PBEsol against r2SCAN": {"on_each_member's_sign": {"agree": 9, "disagree": 0}, "on_each_pair's_order": {"agree": 35, "disagree": 0, "too_close_to_tell": 1}, "mean_difference": 0.23, "mean_absolute_difference_as_percent_of_the_mean_size": 5.2, "mean_absolute_difference_in_changes_between_members_as_percent_of_their_mean_size": 5.7}, "RPBE against r2SCAN": {"on_each_member's_sign": {"agree": 9, "disagree": 0}, "on_each_pair's_order": {"agree": 34, "disagree": 1, "too_close_to_tell": 1}, "mean_difference": -0.919, "mean_absolute_difference_as_percent_of_the_mean_size": 21.0, "mean_absolute_difference_in_changes_between_members_as_percent_of_their_mean_size": 12.0}, "r2SCAN+rVV10 against r2SCAN": {"on_each_member's_sign": {"agree": 9, "disagree": 0}, "on_each_pair's_order": {"agree": 35, "disagree": 0, "too_close_to_tell": 1}, "mean_difference": 0.632, "mean_absolute_difference_as_percent_of_the_mean_size": 14.4, "mean_absolute_difference_in_changes_between_members_as_percent_of_their_mean_size": 9.0}}}, {"quantity": "the rigid work of separation, in J/m²", "methods_and_checks": ["The work of separation is the energy to part the crystal at a cut, per unit area, and so is the sum of the two new faces' energies. The rigid one moves the two sides apart with no atom relaxed, and the traction is its slope with the opening. r²SCAN relaxed a member in VASP 6.6.1 (a patched build), and any other functional is a single point on its structures, strained to its own lattice but for HSE06 and r²SCAN+rVV10. The main method missed its check against published measurements, most of them taken from abstracts or at second hand: Griffith's toughness was off by 64% (1.3 MPa√m) at the median of 12 measured planes of metallic crystals, and too low in 9, as plastic flow adds to the real one, and the order was right in 60% of the pairs whose measurements differ by over 30%. The plane of lowest toughness was one that is seen to cleave most readily in 36 of 47 crystals."], "members": [{"member": "Al3Sc", "r2SCAN": 2.92, "PBEsol": 3.0, "RPBE": 2.45, "r2SCAN+rVV10": 3.23}, {"member": "Ni3Si", "note": "From either of two starts, a single point for PBEsol's value kept under half the moments of the state that it repeats, so it may be another magnetic state's. r²SCAN gave the host's atoms at the faces moments of up to 0.49 μB, though the crystal isn't a magnet. It tends to overstate metals' magnetism.", "r2SCAN": 5.54, "PBEsol": 5.81, "RPBE": 4.49, "r2SCAN+rVV10": 6.21}, {"member": "Ni3Ga", "note": "r²SCAN gives the unstrained Ni3Ga moments of up to 0.38 μB, which lower it by 22 meV an atom. It isn't a ferromagnet, so that was taken as the functional's error, and its own atoms were given no moments.", "r2SCAN": 4.46, "PBEsol": 4.61, "RPBE": 3.42, "r2SCAN+rVV10": 5.12}, {"member": "Ni3Ge", "note": "From either of two starts, a single point for PBEsol's value kept under half the moments of the state that it repeats, so it may be another magnetic state's. From either of two starts, a single point for RPBE's value kept under half the moments of the state that it repeats, so it may be another magnetic state's. r²SCAN gave the host's atoms at the faces moments of up to 0.55 μB, though the crystal isn't a magnet. It tends to overstate metals' magnetism.", "r2SCAN": 4.75, "PBEsol": 5.07, "RPBE": 3.77, "r2SCAN+rVV10": 5.43}, {"member": "Cu3Pd", "r2SCAN": 3.53, "PBEsol": 3.76, "RPBE": 2.57, "r2SCAN+rVV10": 4.15}, {"member": "Cu3Pt", "r2SCAN": 3.83, "PBEsol": 4.05, "RPBE": 2.84, "r2SCAN+rVV10": 4.48}, {"member": "Cu3Au", "r2SCAN": 3.11, "PBEsol": 3.33, "RPBE": 2.2, "r2SCAN+rVV10": 3.73}, {"member": "Ir3Ta", "r2SCAN": 7.45, "PBEsol": 7.64, "RPBE": 6.34, "r2SCAN+rVV10": 8.27}, {"member": "Pt3Ti", "r2SCAN": 4.94, "PBEsol": 5.24, "RPBE": 4.03, "r2SCAN+rVV10": 5.67}], "agreement": {"margin": 0.03, "all methods": {"on_each_member's_sign": {"agree": 9, "disagree": 0}, "on_each_pair's_order": {"agree": 35, "disagree": 1}}, "PBEsol against r2SCAN": {"on_each_member's_sign": {"agree": 9, "disagree": 0}, "on_each_pair's_order": {"agree": 36, "disagree": 0}, "mean_difference": 0.22, "mean_absolute_difference_as_percent_of_the_mean_size": 4.9, "mean_absolute_difference_in_changes_between_members_as_percent_of_their_mean_size": 5.4}, "RPBE against r2SCAN": {"on_each_member's_sign": {"agree": 9, "disagree": 0}, "on_each_pair's_order": {"agree": 35, "disagree": 1}, "mean_difference": -0.936, "mean_absolute_difference_as_percent_of_the_mean_size": 20.8, "mean_absolute_difference_in_changes_between_members_as_percent_of_their_mean_size": 11.2}, "r2SCAN+rVV10 against r2SCAN": {"on_each_member's_sign": {"agree": 9, "disagree": 0}, "on_each_pair's_order": {"agree": 36, "disagree": 0}, "mean_difference": 0.64, "mean_absolute_difference_as_percent_of_the_mean_size": 14.2, "mean_absolute_difference_in_changes_between_members_as_percent_of_their_mean_size": 8.6}}}, {"quantity": "the peak of the rigid traction, in GPa", "methods_and_checks": ["The work of separation is the energy to part the crystal at a cut, per unit area, and so is the sum of the two new faces' energies. The rigid one moves the two sides apart with no atom relaxed, and the traction is its slope with the opening. r²SCAN relaxed a member in VASP 6.6.1 (a patched build), and any other functional is a single point on its structures, strained to its own lattice but for HSE06 and r²SCAN+rVV10. The main method missed its check against published measurements, most of them taken from abstracts or at second hand: Griffith's toughness was off by 64% (1.3 MPa√m) at the median of 12 measured planes of metallic crystals, and too low in 9, as plastic flow adds to the real one, and the order was right in 60% of the pairs whose measurements differ by over 30%. The plane of lowest toughness was one that is seen to cleave most readily in 36 of 47 crystals."], "members": [{"member": "Al3Sc", "r2SCAN": 21.7, "PBEsol": 20.8, "RPBE": 18.3, "r2SCAN+rVV10": 22.1}, {"member": "Ni3Si", "note": "From either of two starts, a single point for PBEsol's value kept under half the moments of the state that it repeats, so it may be another magnetic state's. r²SCAN gave the host's atoms at the faces moments of up to 0.49 μB, though the crystal isn't a magnet. It tends to overstate metals' magnetism.", "r2SCAN": 38.9, "PBEsol": 39.0, "RPBE": 31.8, "r2SCAN+rVV10": 40.7}, {"member": "Ni3Ga", "note": "r²SCAN gives the unstrained Ni3Ga moments of up to 0.38 μB, which lower it by 22 meV an atom. It isn't a ferromagnet, so that was taken as the functional's error, and its own atoms were given no moments.", "r2SCAN": 30.5, "PBEsol": 30.9, "RPBE": 24.4, "r2SCAN+rVV10": 32.5}, {"member": "Ni3Ge", "note": "From either of two starts, a single point for PBEsol's value kept under half the moments of the state that it repeats, so it may be another magnetic state's. From either of two starts, a single point for RPBE's value kept under half the moments of the state that it repeats, so it may be another magnetic state's. r²SCAN gave the host's atoms at the faces moments of up to 0.55 μB, though the crystal isn't a magnet. It tends to overstate metals' magnetism.", "r2SCAN": 32.8, "PBEsol": 33.6, "RPBE": 26.7, "r2SCAN+rVV10": 35.0}, {"member": "Cu3Pd", "r2SCAN": 23.5, "PBEsol": 25.7, "RPBE": 18.6, "r2SCAN+rVV10": 25.4}, {"member": "Cu3Pt", "r2SCAN": 26.0, "PBEsol": 27.8, "RPBE": 20.7, "r2SCAN+rVV10": 28.1}, {"member": "Cu3Au", "r2SCAN": 21.1, "PBEsol": 23.1, "RPBE": 16.4, "r2SCAN+rVV10": 23.0}, {"member": "Ir3Ta", "r2SCAN": 50.6, "PBEsol": 51.4, "RPBE": 44.2, "r2SCAN+rVV10": 52.8}, {"member": "Pt3Ti", "r2SCAN": 34.8, "PBEsol": 36.8, "RPBE": 29.8, "r2SCAN+rVV10": 36.9}], "agreement": {"margin": 0.3, "all methods": {"on_each_member's_sign": {"agree": 9, "disagree": 0}, "on_each_pair's_order": {"agree": 34, "disagree": 1, "too_close_to_tell": 1}}, "PBEsol against r2SCAN": {"on_each_member's_sign": {"agree": 9, "disagree": 0}, "on_each_pair's_order": {"agree": 35, "disagree": 1}, "mean_difference": 1.02, "mean_absolute_difference_as_percent_of_the_mean_size": 3.9, "mean_absolute_difference_in_changes_between_members_as_percent_of_their_mean_size": 11.2}, "RPBE against r2SCAN": {"on_each_member's_sign": {"agree": 9, "disagree": 0}, "on_each_pair's_order": {"agree": 35, "disagree": 0, "too_close_to_tell": 1}, "mean_difference": -5.44, "mean_absolute_difference_as_percent_of_the_mean_size": 17.5, "mean_absolute_difference_in_changes_between_members_as_percent_of_their_mean_size": 11.8}, "r2SCAN+rVV10 against r2SCAN": {"on_each_member's_sign": {"agree": 9, "disagree": 0}, "on_each_pair's_order": {"agree": 35, "disagree": 1}, "mean_difference": 1.84, "mean_absolute_difference_as_percent_of_the_mean_size": 5.9, "mean_absolute_difference_in_changes_between_members_as_percent_of_their_mean_size": 4.5}}}, {"quantity": "Griffith's toughness at its least, in MPa√m", "methods_and_checks": ["The work of separation is the energy to part the crystal at a cut, per unit area, and so is the sum of the two new faces' energies. The rigid one moves the two sides apart with no atom relaxed, and the traction is its slope with the opening. r²SCAN relaxed a member in VASP 6.6.1 (a patched build), and any other functional is a single point on its structures, strained to its own lattice but for HSE06 and r²SCAN+rVV10. The main method missed its check against published measurements, most of them taken from abstracts or at second hand: Griffith's toughness was off by 64% (1.3 MPa√m) at the median of 12 measured planes of metallic crystals, and too low in 9, as plastic flow adds to the real one, and the order was right in 60% of the pairs whose measurements differ by over 30%. The plane of lowest toughness was one that is seen to cleave most readily in 36 of 47 crystals."], "members": [{"member": "Al3Sc", "r2SCAN": 0.76}, {"member": "Ni3Si", "note": "From either of two starts, a single point for PBEsol's value kept under half the moments of the state that it repeats, so it may be another magnetic state's. r²SCAN gave the host's atoms at the faces moments of up to 0.49 μB, though the crystal isn't a magnet. It tends to overstate metals' magnetism.", "r2SCAN": 1.31}, {"member": "Ni3Ga", "note": "r²SCAN gives the unstrained Ni3Ga moments of up to 0.38 μB, which lower it by 22 meV an atom. It isn't a ferromagnet, so that was taken as the functional's error, and its own atoms were given no moments.", "r2SCAN": 0.93}, {"member": "Ni3Ge", "note": "From either of two starts, a single point for PBEsol's value kept under half the moments of the state that it repeats, so it may be another magnetic state's. From either of two starts, a single point for RPBE's value kept under half the moments of the state that it repeats, so it may be another magnetic state's. r²SCAN gave the host's atoms at the faces moments of up to 0.55 μB, though the crystal isn't a magnet. It tends to overstate metals' magnetism.", "r2SCAN": 1.11}, {"member": "Cu3Pd", "r2SCAN": 0.72}, {"member": "Cu3Pt", "r2SCAN": 0.8}, {"member": "Cu3Au", "r2SCAN": 0.69}, {"member": "Ir3Ta", "r2SCAN": 2.02}, {"member": "Pt3Ti", "r2SCAN": 1.23}]}]}